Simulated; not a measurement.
{"formula": "YbZrAs2", "space_group": "R-3m", "property": "plasma frequency and Fermi velocity", "method": {"name": "r²SCAN", "program": "The DFT code and BoltzTraP2 26.3.1", "known_error": "In our tests on 28 metals, its plasma frequencies missed the measured ones by 13% in the median and were mostly too high, most of all in the magnets Fe and FeSn, at 1.7 and 2.6 times the measured."}, "notes": ["BoltzTraP2 interpolated the bands from 266 irreducible k-points. The sums over the Fermi surface are at 300 K, without spin–orbit coupling. The plasma frequency is Drude's, unscreened. All electrons are taken to have one mean free path λ, which isn't calculated. Correlations that make electrons heavier are left out.", "The remaining notes are on the crystal's structure and ground state.", "r²SCAN binds trivalent Yb too weakly, by about 0.6 eV for each Yb atom beyond its usual error, and divalent YbCl₂ by 0.4, in our tests against measurement. It also puts Yb's filled 4f levels too high, which narrows the gap of a compound of divalent Yb or closes it."], "caution": "The crystal's structure or ground state is in some doubt; see the notes after the results.", "values": {"plasma_frequency_eV": 2.1, "rms_fermi_velocity_1e5_m_per_s": 3.25, "resistivity_times_mean_free_path_1e-16_ohm_m2": 38.3, "lowest_plasma_frequency_eV": 2.07, "highest_plasma_frequency_eV": 2.15, "resistivity_times_mean_free_path_along_best_axis_1e-16_ohm_m2": 37.2, "resistivity_times_mean_free_path_along_worst_axis_1e-16_ohm_m2": 38.9}, "structure": {"cell": {"a": 3.94, "c": 19.704}, "sites": [["Yb", "3a", 0, 0, 0], ["Zr", "3b", 0, 0, 0.5], ["As", "6c", 0, 0, 0.2454]], "relaxed_in": "r²SCAN", "starting_structure": "a guess, made by putting other elements into another crystal's structure, and relaxing or resizing it with learned potentials"}, "ground_state": {"method": "r²SCAN", "program": "dft", "energy_above_hull_meV_per_atom": 0, "magnetic_order": "none"}, "notes_on_the_results": {"notes": ["The plasma frequency is 2.07 eV in the ab plane and 2.15 along c, with a root mean square of 2.10. On their own k-mesh, these sums have 0.35 states per eV and atom at the Fermi level.", "The resistivity times λ is 38.9 × 10⁻¹⁶ Ω m² in the ab plane and 37.2 along c, with a harmonic mean of 38.3.", "The remaining notes are on the crystal's structure and ground state.", "Spin–orbit coupling takes the ground state's density of states at the Fermi level from 0.38 to 1.04 per eV per atom. So large a change may come from a sharp peak, and is then unreliable."]}, "run_times": {"this_property": ["r²SCAN single point with band energies, 3 runs (4 atoms, 500 k-points): from 10 s (bands at 98 k-points) to 16 s (bands at 320 k-points) on 4 vCPUs (Intel Xeon), summing to 37 s.", "BoltzTraP2, band interpolation and Boltzmann transport, 2 runs (4 atoms, 8 bands): 6 s (266 irreducible k-points) and 7 s (98 irreducible k-points) on 4 vCPUs (AMD EPYC).", "Together these used 3.3 vCPU-minutes."]}}